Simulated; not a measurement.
{"formula": "GaAlAs2", "space_group": "P-4m2", "property": "vacancy", "of": {"defect": "Ga vacancy", "charge": 0}, "method": {"name": "r²SCAN supercell, relaxed in a fixed cell", "program": "dft", "known_error": "In 25 pure metals the vacancy's energy was 0.3 eV from the measured one on average and up to 1.1 eV off, and five vacancies other than O's in compounds with a gap were 0.2 to 1.1 eV too low; no alloy or metallic compound was checked, and of magnetic compounds only two oxides, whose O vacancies were 0.3 and 0.9 eV too high."}, "notes": ["It is in a supercell of 64 atoms that repeats every 11.4 Å.", "In the compound the chemical potential of Ga is at most its element's, and wherever it is lower, the vacancy costs less by as much.", "The search can miss a lower form, in which a neighbouring anion moves into the empty site. Our studies of charges, which also began from that form, put 8 of 47 such vacancies 0.3 to 1.2 eV lower when neutral.", "Only the neutral defect was calculated, though in a crystal with a gap a charged one may cost less.", "The remaining notes are on the crystal's structure and ground state.", "The gap in r²SCAN is typically 20 to 30% too narrow, by our tests."], "caution": "Some of these results are doubtful; see the notes after them.", "structure": {"cell": {"a": 4.013, "c": 5.668}, "sites": [["Ga", "1a", 0, 0, 0], ["Al", "1c", 0.5, 0.5, 0.5], ["As", "2g", 0, 0.5, 0.2507]], "relaxed_in": "r²SCAN", "starting_structure": "an ordered model of a disordered alloy, made by putting other elements into a structure from the Materials Project or the Crystallography Open Database and relaxing it with the learned potential PET-OMat"}, "values": {"formation_energy_with_its_atom_put_in_its_element_eV": 4.1, "the_same_with_no_atom_moved_eV": 4.14, "element_as": "α-Ga (space group Cmce)", "change_of_net_moment_muB": null}, "ground_state": {"method": "r²SCAN", "program": "dft", "energy_above_hull_meV_per_atom": 4, "magnetic_order": "none"}, "notes_on_the_results": {"notes": ["Relaxing moves the nearest atoms: 4 As by 0.14 Å inwards.", "It has a moment of 2.69 μB. This cell's electrons don't divide between the spins in whole numbers, as a lone defect's would, so its moment is unsure. The crystal's gap in r²SCAN is 1.47 eV, and the vacancy leaves 3.0 empty states about 0.3 eV above the valence band.", "A learned potential (PET-OMat) gave DFT its first guess, and found no other low minimum by pushing the atoms around this vacancy. Two further starting structures for DFT had a new bond between two of the vacancy's anions. Those gave no clearly lower form."]}, "run_times": {"this_property": ["The learned potential PET-OMat, relaxations of a supercell with a vacancy (63 atoms, 1 defect position): 32 s on 16 vCPUs (Intel Xeon).", "r²SCAN relaxation in a fixed cell, 7 runs (9 k-points): from 28 s (64 atoms, 4 steps) to 1.8 min (63 atoms, spin-polarised, 4 steps) on 16 vCPUs (AMD EPYC), summing to 7.6 min.", "r²SCAN single point, 8 runs (63 atoms, spin-polarised): from 29 s to 80 s (both of those: 9 k-points) on 16 vCPUs (AMD EPYC), summing to 7.2 min.", "r²SCAN single point, 2 runs (4 atoms): 5 s (144 k-points) and 8 s (256 k-points) on 4 vCPUs.", "Together these used 4.1 vCPU-hours.", "Its runs, timed or not, include those on the perfect crystal, but not any shared ones behind its element's energy."]}}